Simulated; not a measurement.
{"formula": "BiSb3Te6", "space_group": "R-3m", "property": "point defect", "of": {"defect": "interstitial H"}, "method": {"name": "r²SCAN+rVV10 supercell at one k-point, searched from several starting structures in PBEsol, corrected for its size, and set against HSE06's band edges", "program": "VASP 6.6.1, with our DFT code for the band edges and the permittivity, and pydefect 0.10.1 for the correction", "known_error": "Hydrogen's levels were 0.07 eV from measured ones on average in eight semiconductors; formation energies were 0.5 eV off for Schottky and Frenkel pairs, nearly all in halides, and a like calculation of neutral oxygen vacancies was 0.8 eV off."}, "notes": ["Charges from +1 to −1 were calculated, in a supercell of 60 atoms whose images lie 11.5 Å apart. There, at one mean-value k-point, away from Γ, VASP relaxed eleven defect structures with PBEsol, and then, with r²SCAN+rVV10, the best at each charge that the defect held. A relaxation stops, often at its first step in the second functional, once it is predicted to gain under 4 meV more in the first or 8 meV in the second, and that gain is counted. One that runs out of steps may have up to 50 meV left. The size correction (after Kumagai and Oba) uses a static permittivity of 26 to 154 by axis, from our DFT code's perturbation theory with r²SCAN. That functional gives this crystal a direct gap of only 0.39 eV, so the permittivity is a rough one, from a coarse k-mesh that avoids the points of high symmetry.", "H₂ is taken as no richer than at 1000 K and 1 bar, and all else is at 0 K.", "Only its likeliest places were calculated, so a lower one may have been missed. Only the nearest neighbours are listed, so longer bonds may be left out.", "The remaining notes are on the crystal's structure and ground state.", "The ground state's band edges weren't searched for again with spin–orbit coupling, so its gap with that may be too wide. The ground state's two gaps alone don't show whether spin–orbit coupling has inverted the bands.", "Without spin–orbit coupling, the gap in r²SCAN+rVV10 of a compound of Pb, Bi or Po can be far wider than the real one, as it is in PbTe and Bi₂Te₃.", "With spin–orbit coupling a gap in r²SCAN+rVV10 is usually too narrow, unless the bands are inverted, so it needn't be nearer the real one than the gap without."], "values": {"host_band_gap_eV": 0.52, "stable_charges": [1, -1], "transition_levels": [{"charges": "+1/-1", "above_valence_band_eV": 0.41, "below_conduction_band_eV": 0.12}], "formation_energy_with_fermi_level_at_valence_band_top_eV": {"+1": 1.41, "-1": 2.22}, "formation_energy_with_fermi_level_in_mid_gap_eV": 1.67, "growth_for_these_energies": {"favours_the_defect": "most", "chemical_potentials_from_elements_at_0_K_eV": {"H": -0.71}, "in_equilibrium_with": ["H₂ gas at 1000 K and 1 bar"]}}, "structure": {"cell": {"a": 8.628, "c": 31.106}, "sites": [["Bi", "6c", 0, 0, 0.3984], ["Sb", "18h", 0.1659, 0.8341, 0.9363], ["Te", "3a", 0, 0, 0], ["Te", "6c", 0, 0, 0.2162], ["Te", "9e", 0.5, 0, 0], ["Te", "18h", 0.1621, 0.8379, 0.1192]], "relaxed_in": "r²SCAN+rVV10", "starting_structure": "an ordered model of a disordered alloy, made by putting other elements into a structure from the Materials Project or the Crystallography Open Database and relaxing it with the learned potential PET-OMat"}, "ground_state": {"method": "r²SCAN+rVV10", "program": "our DFT code", "energy_above_hull_meV_per_atom": 0, "magnetic_order": "none"}, "notes_on_the_results": {"notes": ["Aligned by the mean electrostatic potential, HSE06's valence-band top lies 0.12 eV below r²SCAN+rVV10's, and its conduction-band bottom 0.04 eV above r²SCAN+rVV10's, whose gap is 0.36 eV with the supercell's settings. These values leave out spin–orbit coupling, which narrows the ground state's gap by 0.20 eV. Unless it is said below, a deep level stays put while those edges move, so its depth changes by that edge's shift.", "The level (+1/−1) takes more than one electron at once (negative U), and there the charge 0 lies 0.11 eV higher by a hydrogen-like estimate.", "At a charge of +1, it has 2 Te at 1.91 to 1.97 Å. At a charge of −1, it has 1 Sb at 1.78 Å."]}, "run_times": {"this_property": ["Our DFT code, r²SCAN single point (20 atoms, 16 k-points): 11 s on 4 vCPUs (AMD EPYC).", "Our DFT code, r²SCAN single point (20 atoms, 108 k-points): 8 s on 16 vCPUs (AMD EPYC).", "Our DFT code, r²SCAN single point with band energies, 3 runs (20 atoms, 49 k-points): from 10 s (bands at 14 k-points) to 16 s (bands at 39 k-points) on 16 vCPUs (AMD EPYC), summing to 37 s.", "Our DFT code, r²SCAN single point with band energies (20 atoms, 36 k-points, bands at 4 k-points): 14 s on 4 vCPUs (AMD EPYC).", "Our DFT code, HSE06 single point with band energies (20 atoms, 25 k-points, bands at 5 k-points): 3.6 min on 32 vCPUs (AMD EPYC).", "Our DFT code, r²SCAN DFPT permittivity and Born charges with their ground state (20 atoms, 16 k-points): 5.5 min on 16 vCPUs (AMD EPYC).", "Our DFT code, r²SCAN DFPT Γ-point phonons with their ground state (20 atoms, 16 k-points): 32 min on 16 vCPUs (AMD EPYC).", "pydefect, finite-size charge corrections, 11 runs: 2 to 3 s each on 4 vCPUs (Intel Xeon), summing to 25 s.", "Its runs, timed or not, include those on the perfect crystal, and any on an element, but not those behind its hull of competing phases."]}}